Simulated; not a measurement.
{"formula": "BaCuAs", "space_group": "P-6m2", "property": "Pockels effect", "method": {"name": "r²SCAN perturbation theory for χ⁽²⁾, the Raman tensors and the Born charges, and r²SCAN+rVV10 finite displacements for the vibrations at Γ, in a clamped cell at 0 K and at low optical frequency", "program": "The DFT code, with our own scripts for combining those by Veithen, Gonze and Ghosez's formula", "known_error": "The error of these figures isn't known, since our tests against measurement counted no such run."}, "notes": ["Copper's filled 3d levels lie too high in r²SCAN, which often makes the gap far too narrow, so the electrons' response may be several times too large."], "caution": "Some of these results are doubtful; see the notes after them.", "values": {"largest_r_pm_per_V": null, "largest_n3r_pm_per_V": null, "largest_n3r_over_the_permittivity_along_the_field_pm_per_V": null}, "structure": {"cell": {"a": 4.292, "c": 4.626}, "sites": [["Ba", "1a", 0, 0, 0], ["Cu", "1d", "1/3", "2/3", 0.5], ["As", "1f", "2/3", "1/3", 0.5]], "relaxed_in": "r²SCAN+rVV10", "starting_structure": "a calculated one from the Alexandria database"}, "ground_state": {"method": "r²SCAN+rVV10", "program": "dft", "energy_above_hull_meV_per_atom": 0, "magnetic_order": "none"}, "notes_on_the_results": {"notes": ["This run failed a check, so its figures are only in these notes, as calculated, and aren't given as values. In r²SCAN+rVV10 the gap is only 0.18 eV, under our limit of 0.3 eV, below which a response of third order may be far off.", "The electrons' response keeps r²SCAN's own gap, which is about 0.3 eV on its k-mesh, though a mesh can miss the band edges. The cell is clamped, as above its acoustic resonances, so the part that a piezoelectric strain adds is left out.", "r in pm/V, with its electrons' and its ions' parts in brackets, and x along a and z along c: r₂₂ = +1.27 (+0.74, +0.53), and symmetry gives the rest.", "The largest coefficient for any polarisation of the light and direction of the field is 1.27 pm/V, for light polarised along a and a field at θ = 90° from z and φ = 90° from x. The clamped permittivity along that field is 19.0.", "Of that coefficient, taken as positive, the electrons give +0.74 pm/V and the ions +0.53. The ions' largest parts come from the vibrations at 186 cm⁻¹ (+0.74 pm/V, with its kinetic energy 54% on As and 45% on Cu) and 102 cm⁻¹ (−0.21 pm/V, with 49% on Ba, 32% on Cu and 19% on As).", "The electrons' refractive index n at low frequency is 3.681 for light polarised across c and 2.997 along it. A field E changes the refractive index n by −n³rE/2.", "The product n³r reaches 63.2 pm/V, for about the same light and field as r.", "The ratio of n³r to the clamped permittivity along the field reaches 3.33 pm/V, for about the same light and field as r.", "The remaining notes are on the crystal's structure and ground state.", "In r²SCAN+rVV10, a gap as narrow as this crystal's is often half the real one, or less."]}, "run_times": {"this_property": ["r²SCAN DFPT Raman tensors and χ⁽²⁾ with their ground state (3 atoms, 180 k-points, 3,840-point k-mesh for the density and further k-points of its own for the field's response): 7.2 min on 16 vCPUs (AMD EPYC).", "r²SCAN+rVV10 finite-difference Γ-point phonons with their ground state (3 atoms, 7×7×7 k-mesh): 34 s on 4 vCPUs (AMD EPYC).", "r²SCAN DFPT permittivity and Born charges with their ground state (3 atoms, 7×7×7 k-mesh, 2,548-point k-mesh for the density and further k-points of its own for the field's response): 1.9 min on 4 vCPUs (AMD EPYC).", "Together these used 2.1 vCPU-hours."]}}